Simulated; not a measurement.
{"formula": "Y2Au7Al12", "space_group": "P-3", "property": "Bader charges", "method": {"name": "r²SCAN, with Bader's analysis of the density", "program": "our DFT code", "known_error": "In our tests on over 100 crystals, our DFT code's and VASP's mean charges of an element differed by 0.01 e in the median, and by about 0.3 e at most, in perchlorates, where our DFT code's match a calculation with all the electrons."}, "notes": ["Sites are numbered by element in the order of the structure's list, and are given only where an element's atoms differ by 0.05 e or more.", "A Bader charge is not an oxidation state: in a salt it's usually smaller, and in an alloy it also counts how the atoms share the space.", "Our own script averages the atoms' charges, and gives any maximum of the density on a bond between two like atoms of a non-metal or metalloid to those atoms.", "Electrons between the atoms, as in an electride, count as an atom's unless the density has a maximum there.", "The values leave out spin–orbit coupling."], "values": {"mean_charges_e": {"Y": 1.79, "Au": -3.43, "Al": 1.7}, "charges_of_unlike_sites_e": {"Au1": -2.58, "Au2": -3.57}, "mean_basin_volumes_Å3": {"Y": 16.1, "Au": 35.3, "Al": 8.5}}, "structure": {"cell": {"a": 10.461, "c": 4.023}, "sites": [["Y", "2d", "1/3", "2/3", 0.2345], ["Au", "1a", 0, 0, 0], ["Au", "6g", 0.1255, 0.4152, 0.7356], ["Al", "6g", 0.0507, 0.6161, 0.751], ["Al", "6g", 0.1117, 0.8448, 0.2354]], "relaxed_in": "r²SCAN", "starting_structure": "a calculated one from the Alexandria database"}, "ground_state": {"method": "r²SCAN", "program": "our DFT code", "energy_above_hull_meV_per_atom": 62, "magnetic_order": "none"}, "run_times": {"this_property": ["Our DFT code, r²SCAN single point with Bader charges (21 atoms, 300 k-points): 30 s on 16 vCPUs (Intel Xeon)."]}}